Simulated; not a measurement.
{"formula": "BaSr3F8", "space_group": "Pm-3m", "property": "point defect", "of": {"defect": "V on Sr's site"}, "method": {"name": "DD-RSH-CAM supercell at one k-point, with the atoms held where r²SCAN left them after a search in PBEsol, and corrected for its size", "program": "Our DFT code for the hybrid's energies, with VASP 6.6.1 for the search and the defect's orbitals, our DFT code for the band gap and the permittivities, and pydefect 0.10.1 for the correction", "known_error": "Only four levels of V to Ni in semiconductors were checked, which were 0.5 eV from measured ones on average and up to 1.2. Those checks against measurement, and any on this hybrid's levels in the notes, took its energies from VASP, and weren't repeated with our DFT code's, which are used here."}, "notes": ["Where V has a partly filled d or f shell, its levels are less sure, since its structures and spins come from semilocal functionals, and a hybrid too can misplace such a shell.", "Only the nearest neighbours are listed, so longer bonds may be left out.", "The remaining notes are on the crystal's structure and ground state.", "The gap of a halide in r²SCAN is typically 25 to 35% too narrow, by our tests."], "caution": "Some of these results are doubtful; see the notes after them.", "structure": {"cell": {"a": 5.894}, "sites": [["Ba", "1a", 0, 0, 0], ["Sr", "3c", 0, 0.5, 0.5], ["F", "8g", 0.2574, 0.2574, 0.2574]], "relaxed_in": "r²SCAN", "starting_structure": "a calculated one from the Alexandria database"}, "values": {"host_band_gap_eV": 12.48, "stable_charges": [3, 2, 1, 0, -1, -3], "transition_levels": [{"charges": "+3/+2", "above_valence_band_eV": 2.03, "below_conduction_band_eV": 10.45}, {"charges": "+2/+1", "above_valence_band_eV": 4.01, "below_conduction_band_eV": 8.48}, {"charges": "+1/0", "above_valence_band_eV": 8.08, "below_conduction_band_eV": 4.41}, {"charges": "0/-1", "above_valence_band_eV": 10.58, "below_conduction_band_eV": 1.91}, {"charges": "-1/-3", "above_valence_band_eV": 11.79, "below_conduction_band_eV": 0.69}]}, "ground_state": {"method": "r²SCAN", "program": "our DFT code", "energy_above_hull_meV_per_atom": 14, "magnetic_order": "none"}, "notes_on_the_results": {"notes": ["Charges from +3 to −3 were calculated, in a supercell of 48 atoms whose images lie 10.2 Å apart. There, at one mean-value k-point, away from Γ, VASP relaxed 42 defect structures with PBEsol, and then, with r²SCAN, the best at each charge that the defect held. A relaxation stops, often at its first step in the second functional, once it is predicted to gain under 4 meV more in the first or 8 meV in the second, and that gain is counted. One that runs out of steps may have up to 50 meV left. The size correction (after Kumagai and Oba) uses a static permittivity of 7.0.", "VASP then ran DD-RSH-CAM on seven of the defect's structures and on the perfect cell, with the atoms held. Those are the states that were stable in r²SCAN or might become so, with any other spin that lay lowest in PBEsol but that neither of the two could hold, and the hybrid hasn't tested any other charge. The valence-band top is the perfect cell's highest level, moved by r²SCAN's step from its k-point to the true top, and the gap of 12.5 eV is DD-RSH-CAM's by our DFT code. DD-RSH-CAM's share of exact exchange falls from 100% at short range to 46% at long range, which is the inverse of the crystal's electronic permittivity, and is half way between at 0.3 Å. Our DFT code then ran each of VASP's DD-RSH-CAM supercells again, with its own PAW files, starting from VASP's spins, and sought no other spin. The hybrid's energies and forces, the potentials for its size corrections and the perfect cell's levels are all our DFT code's. VASP's runs give only the shapes and heights of the defect's orbitals, which decide whether a state counts, and the atoms' shares of the spin.", "As the Fermi level rises through the gap, the defect's charge goes from +3 to +2, then +1, then 0, then −1, then −3. (+3/+2) lies 2.03 eV above the valence-band top and 10.45 eV below the conduction-band bottom. (+2/+1) lies 4.01 eV above the valence-band top and 8.48 eV below the conduction-band bottom. (+1/0) lies 8.08 eV above the valence-band top and 4.41 eV below the conduction-band bottom. (0/−1) lies 10.58 eV above the valence-band top and 1.91 eV below the conduction-band bottom. (−1/−3) lies 11.79 eV above the valence-band top and 0.69 eV below the conduction-band bottom. It takes more than one electron at once (negative U), and there the charge −2 lies 0.22 eV higher.", "At a charge of +3, it has 8 F at 1.92 to 1.96 Å, where Sr had 8 F at 2.53 Å, and 8 F atoms have moved 0.8 to 1.0 Å towards the defect's site. At a charge of +2, with one unpaired electron and 92% of the atoms' spin on one V, it has 8 F at 2.01 Å, where Sr had 8 F at 2.53 Å, and 4 F atoms have moved 1.0 Å off their sites. At a charge of +1, with two unpaired electrons and 99% of the atoms' spin on one V, it has 7 F at 1.96 to 2.32 Å, where Sr had 8 F at 2.53 Å (of which 1 F is now 3.45 Å away), and 4 F atoms have moved 0.7 Å off their sites. At a charge of 0, with three unpaired electrons and 99% of the atoms' spin on one V, it has 6 F at 2.20 Å, where Sr had 8 F at 2.53 Å (of which 2 F are now 3.04 Å away). At a charge of −1, with four unpaired electrons and 96% of the atoms' spin on one V, it has 4 F at 2.10 Å, where Sr had 8 F at 2.53 Å (of which 4 F are now 3.66 Å away), and lies 1.2 Å off the site.", "At a charge of +3, DD-RSH-CAM leaves a force of 1.4 eV/Å, net of any in the perfect cell, on an atom, so that state might gain up to some tenths of an eV by relaxing.", "In the study in r²SCAN, the last hole at a charge of +3 is bound hardly more deeply, if at all, than one that traps itself in the perfect crystal, which gains 1.59 eV with its self-interaction avoided. So it may belong or pass to the host, and that charge may not be stable. In our tests on seven alkali halides, DD-RSH-CAM's gap was within 0.45 eV of the measured one in five, and 0.8 and 1.3 eV too wide in the two fluorides. So this gap may be too wide, and levels may lie nearer one edge or both than is given."]}, "run_times": {"this_property": ["Our DFT code, r²SCAN DFPT permittivity and Born charges with their ground state (12 atoms, 54 k-points, further k-points of its own for the field's response): 18 s on 4 vCPUs (AMD EPYC).", "Our DFT code, RPA@r²SCAN dielectric matrix at one q-point with its ground state (12 atoms, 4 k-points, 854 empty bands, 150 eV screening cutoff): 18 s on 16 vCPUs (Intel Xeon).", "Our DFT code, DD-RSH-CAM single point (12 atoms, 32 k-points): 20 s on 16 vCPUs (Intel Xeon).", "Our DFT code, r²SCAN single point (12 atoms, 54 k-points): 6 s on 4 vCPUs (AMD EPYC).", "Our DFT code, HSE06 single point (12 atoms, 32 k-points): 12 s on 16 vCPUs (AMD EPYC).", "Our DFT code, r²SCAN single point with band energies (12 atoms, 5×5×5 k-mesh, bands at 4 k-points): 7 s on 4 vCPUs (AMD EPYC).", "Our DFT code, r²SCAN DFPT Γ-point phonons, permittivity and Born charges with their ground state (12 atoms, 54 k-points, further k-points of its own for the field's response): 15 s on 16 vCPUs (AMD EPYC).", "pydefect, finite-size charge corrections, 55 runs: 1 to 4 s each on 4 vCPUs (AMD EPYC), summing to 2.1 min.", "Our DFT code, DD-RSH-CAM single point of a supercell, 8 runs (48 atoms, 1 k-point): from 2.0 min to 16 min (spin-polarised) on 4 vCPUs (Intel Xeon), summing to 67 min.", "Its runs, timed or not, include those on the perfect crystal, and the semilocal search for the defect's structures."]}}